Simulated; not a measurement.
{"formula": "Ba8ZnGe2", "space_group": "C2/m", "property": "magnetic moments under pressure", "method": {"name": "r²SCAN, from cells of slightly less and more volume with the shape and atoms relaxed, at 0 K", "program": "dft", "known_error": "In our tests of r²SCAN on three strongly magnetic metals, the net moment's fall with pressure was within 12% of the measured one in two of them, but three times too small in YFe₂, and in 29 crystals whose d ln m/d ln V was 1 or more, another meta-GGA found no magnetic order in half, and typically differed by a factor of two in the rest."}, "notes": ["The remaining notes are on the crystal's structure and ground state.", "r²SCAN can give a metal moments that are too large, or that the real one lacks, and can choose the wrong order."], "values": {"log_moment_slope_with_log_volume": 0.57, "hydrostatic_bulk_modulus_GPa": 14.9}, "structure": {"cell": {"a": 21.301, "b": 5.693, "c": 8.003, "beta": 101.94}, "sites": [["Ba", "4i", 0.0914, 0, 0.4391], ["Ba", "4i", 0.1659, 0, 0.9602], ["Ba", "4i", 0.2899, 0, 0.6745], ["Ba", "4i", 0.4596, 0, 0.2006], ["Zn", "2a", 0, 0, 0], ["Ge", "4i", 0.303, 0, 0.2714]], "relaxed_in": "r²SCAN", "starting_structure": "a calculated one from the Alexandria database"}, "ground_state": {"method": "r²SCAN", "program": "dft", "energy_above_hull_meV_per_atom": 57, "magnetic_order": "antiferromagnetic"}, "notes_on_the_results": {"notes": ["With 2% less and more volume (steps of 0.02 in ln V), and the shape and atoms relaxed, in the same magnetic order, the pressure changes by +0.31 and −0.29 GPa, which is a bulk modulus of 14.9 GPa. Each 1% of volume changes a by 0.35%, b by 0.26% and c by 0.35%, and the angles too.", "The integral of the spin density's size, which is 0.30 μB per atom, changes by −1.20% when squeezed and by +1.09% when stretched, so d ln m/d ln V is 0.57."]}, "run_times": {"this_property": ["r²SCAN relaxation in a fixed cell, 9 runs (22 atoms, 100 k-points, spin-polarised): from 64 s (1 step) to 4.1 min (3 steps) on 16 vCPUs, summing to 27 min."]}}